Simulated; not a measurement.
{"material": "amorphous Sn₇₁Al₁₅In₁₄ oxide", "family": "amorphous oxide semiconductors", "design": {"base": "Sn", "second": "Al", "second_percent": 15, "third": "In", "third_percent": 14, "fourth": null, "fourth_percent": 0}, "nominal_atomic_percent": {"Al": 5.25, "In": 4.9, "O": 64.97, "Sn": 24.87}, "method": "One cell of this glass, which learned potentials quenched from the melt and DFT then relaxed. One cell's values scatter about the glass's. Springs kept the hot anions from pairing. So fast a quench leaves more disorder than a real glass has, and the composition may really crystallise or unmix. VASP then calculated the cells in r²SCAN+rVV10 at one k-point, without spin. A cell counts as relaxed if no force is over 0.15 eV/Å. A learned potential proposes how the ions follow a strain or a field, and directions in which it slides are pinned. That can leave one cell's modulus a fifth too high. The moduli are Voigt's averages, an upper bound. Neighbours are counted within 1.32 times the cation's usual distance to its three nearest anions, and their means are over the cations. The mean bond length averages each kind of bond's median. The formation energy is from the elements' crystals and molecules, whose runs had their own cutoff and k-meshes, with no correction. The electrons' responses are plain r²SCAN's. ε∞ is from our DFT code, by perturbation theory on a 3×3×3 mesh, with the cells as VASP had relaxed them. The ions' part of κ is VASP's, with Born charges from a finite field at one k-point. The spectrum is VASP's, of independent electrons on a 3×3×3 mesh, with the empty bands raised by HSE06's shift. Tauc's line is fitted where α is 30,000 to 200,000 per cm, and no gap is given where it ends well below the cells' lowest transitions. The index is at 633 nm, from our DFT code's ε∞, with that spectrum's dispersion.", "check_against_measurements": {"summary": "Against measurements on dense films and bulk glasses of oxides and oxynitrides, this method's mean error, and its root-mean-square error in a change, were: density 1% low and 5% (45 cases); Young's modulus 18% low and 21% (29 cases); index 1% high and 3% (34 cases); dielectric constant κ 3% low and 37% (76 cases); Tauc gap 13% low and 23% (31 cases, and 1 with no value). Over amorphous materials of all sorts, they were 1% high and 2% for 50 bond lengths, and 1% high and 13% for 53 coordination numbers. No formation energy or thermal conductivity was compared. Those cases had ε∞ from VASP's finite field at one k-point, so the index and κ with our DFT code's ε∞ haven't been compared with measurements.", "properties": {"density": {"bar": "met", "least_change_taken_as_resolved": "12%"}, "Young's modulus": {"bar": "missed, with an error in a change of 21% (23% among films), against a bar of 11% and 64% for predicting no change", "least_change_taken_as_resolved": "26%"}, "refractive index": {"bar": "missed, with an error in a change of 4.1% among films, against a bar of 3.5% and 19% for predicting no change", "least_change_taken_as_resolved": "7%"}, "dielectric constant κ": {"bar": "missed, with an error in a change of 37% (45% among films), against a bar of 15% and 90% for predicting no change", "least_change_taken_as_resolved": "57%"}, "mean bond length": {"bar": "missed, with an error in a change of 2.7% among films, against a bar of 2% and 22% for predicting no change", "least_change_taken_as_resolved": "4%"}, "mean coordination number": {"bar": "missed, with an error in a change of 13% (15% among films), against a bar of 10% and 69% for predicting no change", "least_change_taken_as_resolved": "17%"}}}, "atoms_in_the_cell": {"Al": 6, "In": 4, "O": 65, "Sn": 25}, "density_g_per_cm3": 6.149, "youngs_modulus_gpa": 129.88, "mean_coordination": 5.571, "mean_bond_length_angstrom": 2.039, "formation_energy_ev_per_atom": -1.956, "static_dielectric_constant": 14.879, "refractive_index": 2.073, "tauc_gap_ev": 2.475, "bulk_modulus_gpa": 120.668, "shear_modulus_gpa": 49.174, "electronic_dielectric_constant": 4.093, "hse06_gap_between_levels_at_gamma_ev": 2.312, "failures": [], "structure_from_the_learned_potential": {"cubic_cell_side_angstrom": 10.792, "positions_angstrom": {"Al": [[9.523, 1.274, 7.391], [6.096, 9.232, 4.715], [8.034, 6.721, 10.459], [4.863, 3.731, 6.972], [3.345, 1.581, 0.109], [2.922, 6.296, 7.27]], "In": [[9.126, 8.923, 8.814], [1.064, 0.603, 5.378], [6.414, 6.134, 5.207], [5.798, 7.604, 7.914]], "O": [[5.114, 5.35, 0.779], [9.509, 8.888, 1.809], [3.915, 0.204, 1.089], [10.771, 0.048, 3.418], [9.128, 8.64, 4.58], [7.307, 7.802, 9.301], [5.972, 8.002, 5.904], [0.341, 9.975, 8.569], [9.797, 0.5, 5.799], [2.233, 1.312, 3.756], [1.898, 5.044, 2.607], [6.588, 8.313, 3.283], [7.382, 7.055, 1.248], [2.056, 6.657, 5.506], [9.371, 10.368, 10.471], [4.158, 6.52, 8.717], [2.49, 9.459, 3.082], [4.605, 8.111, 0.601], [3.167, 9.288, 9.523], [9.657, 5.724, 2.113], [6.2, 3.835, 5.628], [2.05, 1.408, 9.628], [10.685, 2.961, 3.653], [3.454, 8.145, 6.806], [6.652, 10.212, 0.405], [7.057, 10.571, 5.315], [9.705, 7.18, 9.997], [10.068, 2.02, 0.836], [7.973, 0.57, 2.725], [0.043, 5.4, 4.846], [8.427, 10.582, 7.853], [3.428, 3.461, 7.953], [5.659, 9.783, 8.266], [4.517, 1.037, 9.546], [9.202, 3.741, 5.737], [1.313, 5.133, 7.518], [7.834, 3.356, 2.957], [2.255, 2.561, 1.239], [9.446, 4.432, 8.354], [4.192, 5.357, 6.22], [0.576, 7.537, 3.347], [4.458, 9.826, 4.53], [4.508, 2.974, 0.314], [7.896, 2.093, 7.292], [9.928, 1.891, 9.061], [1.68, 7.292, 8.64], [1.091, 0.088, 1.07], [2.253, 3.575, 5.304], [1.173, 9.108, 5.72], [5.066, 1.721, 6.851], [6.112, 5.465, 3.314], [7.198, 5.98, 7.103], [2.434, 5.592, 0.148], [1.374, 7.855, 0.754], [4.09, 3.899, 3.232], [8.424, 6.204, 4.371], [0.043, 4.842, 10.523], [3.913, 6.924, 3.576], [10.079, 7.393, 7.239], [0.474, 2.041, 6.907], [7.562, 2.431, 10.685], [2.575, 0.141, 6.866], [7.825, 4.953, 10.382], [5.406, 1.48, 3.344], [6.074, 3.903, 8.368]], "Sn": [[0.735, 1.763, 2.356], [4.979, 9.995, 10.274], [2.957, 5.161, 4.403], [0.274, 0.584, 10.076], [3.33, 1.551, 7.995], [3.052, 7.372, 10.261], [0.682, 6.054, 1.367], [3.83, 0.33, 3.081], [6.003, 3.33, 3.637], [5.512, 6.959, 2.069], [3.372, 4.285, 1.368], [10.684, 7.39, 5.295], [9.362, 3.467, 10.245], [8.117, 0.629, 0.797], [2.002, 9.193, 7.763], [0.665, 9.216, 2.191], [10.746, 6.043, 8.684], [9.31, 4.431, 3.76], [2.975, 8.371, 4.746], [7.815, 4.1, 7.156], [6.097, 3.913, 10.359], [6.623, 0.472, 7.223], [8.561, 7.524, 2.843], [0.5, 3.867, 6.134], [8.88, 10.608, 4.245]]}}, "structure_relaxed_by_dft": {"cubic_cell_side_angstrom": 10.772, "positions_angstrom": {"Al": [[9.502, 1.267, 7.382], [6.084, 9.227, 4.705], [8.018, 6.707, 10.438], [4.855, 3.725, 6.962], [3.337, 1.578, 0.103], [2.917, 6.277, 7.265]], "In": [[9.105, 8.9, 8.787], [1.074, 0.613, 5.367], [6.391, 6.123, 5.192], [5.785, 7.593, 7.895]], "O": [[5.095, 5.344, 0.767], [9.494, 8.865, 1.803], [3.908, 0.202, 1.081], [10.755, 0.044, 3.405], [9.117, 8.617, 4.572], [7.289, 7.791, 9.285], [5.958, 7.993, 5.886], [0.336, 9.956, 8.543], [9.785, 0.517, 5.783], [2.24, 1.312, 3.741], [1.889, 5.031, 2.608], [6.57, 8.31, 3.272], [7.361, 7.043, 1.242], [2.052, 6.646, 5.502], [9.348, 10.342, 10.453], [4.15, 6.507, 8.706], [2.498, 9.431, 3.071], [4.59, 8.101, 0.602], [3.156, 9.273, 9.501], [9.634, 5.707, 2.105], [6.189, 3.824, 5.613], [2.039, 1.405, 9.608], [10.674, 2.958, 3.645], [3.459, 8.13, 6.794], [6.627, 10.193, 0.415], [7.046, 10.561, 5.307], [9.69, 7.168, 9.984], [10.041, 2.027, 0.848], [7.949, 0.567, 2.729], [0.05, 5.387, 4.839], [8.407, 10.562, 7.835], [3.424, 3.478, 7.962], [5.648, 9.772, 8.247], [4.506, 1.046, 9.518], [9.181, 3.722, 5.725], [1.314, 5.115, 7.509], [7.83, 3.342, 2.936], [2.243, 2.558, 1.225], [9.433, 4.425, 8.339], [4.184, 5.344, 6.207], [0.589, 7.516, 3.331], [4.449, 9.822, 4.537], [4.513, 2.951, 0.341], [7.877, 2.093, 7.293], [9.913, 1.891, 9.045], [1.676, 7.275, 8.62], [1.094, 0.085, 1.06], [2.246, 3.545, 5.304], [1.171, 9.092, 5.703], [5.044, 1.733, 6.828], [6.113, 5.45, 3.29], [7.182, 5.977, 7.092], [2.43, 5.578, 0.152], [1.371, 7.848, 0.742], [4.083, 3.892, 3.229], [8.404, 6.191, 4.366], [0.048, 4.831, 10.515], [3.909, 6.91, 3.565], [10.062, 7.373, 7.227], [0.486, 2.028, 6.914], [7.539, 2.415, 10.66], [2.582, 0.135, 6.848], [7.812, 4.94, 10.371], [5.395, 1.482, 3.321], [6.066, 3.897, 8.359]], "Sn": [[0.734, 1.757, 2.348], [4.962, 9.981, 10.25], [2.936, 5.139, 4.401], [0.27, 0.574, 10.054], [3.304, 1.567, 7.972], [3.045, 7.356, 10.244], [0.68, 6.052, 1.375], [3.829, 0.322, 3.07], [6.0, 3.326, 3.617], [5.493, 6.949, 2.06], [3.363, 4.271, 1.367], [10.667, 7.374, 5.282], [9.348, 3.459, 10.231], [8.099, 0.622, 0.802], [2.001, 9.175, 7.747], [0.67, 9.201, 2.181], [10.731, 6.026, 8.675], [9.295, 4.422, 3.754], [2.98, 8.354, 4.74], [7.797, 4.098, 7.142], [6.084, 3.895, 10.349], [6.601, 0.483, 7.209], [8.537, 7.505, 2.831], [0.491, 3.85, 6.135], [8.87, 10.584, 4.24]]}}, "run_times": ["r²SCAN response to a field in our DFT code, 4 runs (100 atoms): 27 to 33 s each on one H100."]}